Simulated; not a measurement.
{"formula": "Rb2NaUF8", "space_group": "I-4m2", "property": "refractive index and optical absorption", "method": {"name": "r²SCAN+U by independent particles, moved to HSE06's gap, without excitons, local fields, phonons or spin–orbit coupling", "program": "dft", "known_error": "We have no test on magnets, and in our tests on 54 other crystals with direct gaps over 1.2 eV, it missed the refractive index measured below the gap by 3% on average."}, "notes": ["Spin–orbit coupling, which is left out, splits a partly filled f shell, and may change the gap and this spectrum markedly.", "The onsets share the error of HSE06's gap. We have no test on such magnets, and in our tests on four magnetic dioxides of actinides HSE06 missed the measured gap by 0.3 eV on average.", "Coordinates of k are in the reciprocal axes of the conventional cell.", "The remaining notes are on the crystal's structure and ground state.", "The ground state's moments on uranium are the spins alone, without the orbital moments that spin–orbit coupling brings. The real moments on uranium, and their order, may be quite different, or they may vanish.", "In our tests on UO₂, CeO₂ and CeF₃, the gap in r²SCAN+U was about 1 to 3 eV too narrow (against the measured gaps in Chen and Kaltsoyannis, J. Phys. Chem. C 126, 11426, 2022; Lukens et al., Chemical Science, 2023; and Itoh et al., Journal of Luminescence, 2009).", "With spin–orbit coupling a gap in r²SCAN+U is usually too narrow, so it needn't be nearer the real one than the gap without.", "r²SCAN+U can choose the wrong magnetic order, or give one to a crystal that really has none."], "caution": "The crystal's structure or ground state is in some doubt; see the notes after the results.", "structure": {"cell": {"a": 6.091, "c": 11.291}, "sites": [["Rb", "2a", 0, 0, 0], ["Rb", "2c", 0, 0.5, 0.25], ["Na", "2b", 0, 0, 0.5], ["U", "2d", 0, 0.5, 0.75], ["F", "16j", 0.2016, 0.284, 0.6374]], "relaxed_in": "r²SCAN+U (U = 1 eV on uranium)", "starting_structure": "a calculated one from the Alexandria database"}, "values": {"refractive_index_at_long_wavelengths": 1.5, "electronic_permittivity": 2.24, "refractive_index_at_589_nm": 1.51, "refractive_index_at_589_nm_by_polarisation": {"across c": 1.51, "along c": 1.52}, "birefringence_at_long_wavelengths": 0.008, "birefringence_at_589_nm": 0.009, "abbe_number": 51, "onset_of_direct_absorption_at_1_per_μm_eV": 5.54, "onset_above_band_gap_eV": 2.14, "onset_of_direct_absorption_at_10_per_μm_eV": 5.75, "direct_absorption_at_589_nm_per_μm": 0, "efficiency_of_an_ideal_solar_cell_0.5_μm_thick_by_direct_absorption_percent": 0.0}, "ground_state": {"method": "r²SCAN+U", "program": "dft", "energy_above_hull_meV_per_atom": 44, "magnetic_order": "ferromagnetic", "kind_of_order_is_decided_in_this_method": false}, "notes_on_the_results": {"notes": ["Every transition is moved up by 1.71 eV, which makes the least direct gap 3.40 eV, as in HSE06. That is also its band gap.", "The transition across r²SCAN+U's least direct gap, at the zone-boundary point k = (0, 0, 1), is forbidden or nearly so: its Kane energy 2|p|²/m is under 0.01 eV. No transition at that point up to 3.0 eV higher has a mean Kane energy of 1 eV.", "Direct absorption that is under 1 per μm, but can still matter in a thick piece, begins at the least direct gap of 3.40 eV.", "The polarisations' onsets lie close together: their spread, from where one reaches 1 per μm to where all do, is 0.04 eV.", "Up to 10 eV, the mean ε₂, smoothed by 0.1 eV, has 6 peaks, of which the lowest in energy and the most prominent are 0.96 at 6.1 eV, 1.6 at 6.9 eV, 1.8 at 8.4 eV and 2.1 at 9.7 eV.", "The shift exceeds the gap that it corrects, so the strength of the absorption near the edge is uncertain. Where that absorption is strong, the index is uncertain too, even at long wavelengths. In a magnet one shift for all transitions is crude, and those within an ion's own shell, which colour many such crystals, are missing. With uranium, spin–orbit coupling could lower the edge by anything from almost nothing to about 1.2 eV, and no value from this spectrum is corrected for that. If p, d or f levels of uranium form a band edge, spin–orbit coupling mixes them, which can brighten a weak or forbidden transition, though not one that parity forbids. r²SCAN+U misplaces the f levels of uranium, so the transitions from or to them are unreliable.", "The remaining notes are on the crystal's structure and ground state.", "The magnetic order is undecided, since the lowest states are too close to rank with confidence."]}, "run_times": {"this_property": ["HSE06 single point with band energies, 2 runs (12 atoms, 32 k-points, bands at 4 k-points, spin-polarised): 54 to 55 s each on 16 vCPUs (AMD EPYC).", "PBEsol+U single point, 2 runs (12 atoms, 16 k-points, spin-polarised): 4 s each on 4 vCPUs (AMD EPYC).", "PBEsol+U search for the lowest filling of the orbitals (12 atoms, 16 k-points, spin-polarised, light settings): 9 s on 4 vCPUs (AMD EPYC).", "r²SCAN+U single point with independent-particle optics, 2 runs (12 atoms, 200 k-points, spin-polarised): 41 s (1 k-point for the optics, 31 empty bands) and 4.8 min (55 empty bands, k·p interpolation between the k-points) on 4 vCPUs (AMD EPYC).", "Together these used 52 vCPU-minutes."]}}